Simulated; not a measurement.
{"formula": "Cs2TlCu2Cl6", "space_group": "C2/m", "property": "magnetic ground state among collinear orders", "method": {"name": "r²SCAN+U+rVV10 (U = 3 eV on Cu)", "program": "dft", "known_error": "It can choose the wrong order, or give one to a crystal that really has none, and on three antiferromagnets of divalent Cu in our tests, r²SCAN with a U made the strongest coupling 1.3 to 1.9 times the measured one. Its competing phases and elements may have used any of our builds. Put on one zero, their energies agreed within 0.13 meV per atom in nine of ten, but about one magnetic run in fifty ended in another state."}, "notes": ["The values leave out spin–orbit coupling."], "caution": "Some of these results are doubtful; see the notes after them.", "values": {"magnetic_order": "none", "kind_of_order_is_decided_in_this_method": true, "net_moment_μB_per_formula_unit": 0.0}, "structure": {"cell": {"a": 13.27, "b": 7.464, "c": 7.497, "beta": 119.18}, "sites": [["Cs", "4i", 0.2319, 0, 0.7116], ["Tl", "2a", 0, 0, 0], ["Cu", "4i", 0.4359, 0, 0.3066], ["Cl", "4i", 0.2496, 0, 0.2093], ["Cl", "8j", 0.0314, 0.2596, 0.2929]], "relaxed_in": "r²SCAN+U+rVV10 (U = 3 eV on Cu)", "starting_structure": "a calculated one from the Alexandria database"}, "ground_state": {"method": "r²SCAN+U+rVV10", "program": "dft", "energy_above_hull_meV_per_atom": 57}, "notes_on_the_results": {"notes": ["The crystal's relaxation moved far from the starting structure.", "No lower state came from starting with parallel or opposed spins.", "The ground state's Fermi level lies about 0.4 eV below a gap of about 2.6 eV, with 1 hole between them for every 11 atoms.", "The crystal comes out as a metal with its U, which suits insulators: a U favours moments, and an order of charges or orbitals that would open a gap can be missed."]}}